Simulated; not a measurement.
{"formula": "CaBr2", "space_group": "Pnnm", "property": "the cohesive energy", "method": {"name": "diffusion Monte Carlo on cohesion, starting from the crystal as relaxed in r²SCAN+rVV10", "program": "QMCPACK 4.4.0; Quantum ESPRESSO 7.5", "as_run": ["QMCPACK calculated the energy by diffusion Monte Carlo, with the nodes of LDA's orbitals, for the structure that r²SCAN+rVV10 relaxed, and moved no atom."], "by_quantity": ["cohesive energy: diffusion Monte Carlo"], "in_general": "Fixed-node diffusion Monte Carlo on LDA's orbitals with ccECP pseudopotentials, extrapolated from two supercells and two time steps, without vibrations or spin–orbit coupling. In our tests this set-up missed twelve simple crystals' measurements without zero-point energy (Goldzak et al., 2022) by 0.05 eV per atom on average and 0.12 at most. r²SCAN's average was 0.06. This set-up missed some compounds of Ti or later groups' metals by up to 0.8. Quantum ESPRESSO gives the crystal's orbitals and size corrections, and QMCPACK its energy. The free atoms are QMCPACK's on PySCF's orbitals, or PySCF's alone for H, Li, Be, Na and Mg. Our own scripts extrapolate the energies.", "caveats": ["Spin–orbit coupling, which is left out, lowers the free atoms by about 0.10 eV per atom, by measured or calculated levels, so the cohesive energy of CaBr₂ is too high by up to about that much, here and in a functional alike.", "The error is that of the walks' statistics and of the extrapolation from two supercells to an endless crystal, with an allowance for the fixed nodes and the pseudopotentials. That allowance, 0.06 eV per atom, mostly cancels between two forms of one formula. But a run scatters by about 0.02, or about its statistical error where that is larger, and such scatter doesn't cancel."]}, "notes": ["QMCPACK calculated the energy by diffusion Monte Carlo, with the nodes of LDA's orbitals, for the structure that r²SCAN+rVV10 relaxed, and moved no atom.", "The error is that of the walks' statistics and of the extrapolation from two supercells to an endless crystal, with an allowance for the fixed nodes and the pseudopotentials. That allowance, 0.06 eV per atom, mostly cancels between two forms of one formula. But a run scatters by about 0.02, or about its statistical error where that is larger, and such scatter doesn't cancel. The statistical error is a chosen aim, which longer walks would lower."], "structure": {"cell": {"a": 6.497, "b": 6.896, "c": 4.299}, "sites": [["Ca", "2a", 0, 0, 0], ["Br", "4g", 0.2562, 0.3432, 0]], "relaxed_in": "r²SCAN+rVV10", "starting_structure": "a measured one from the Crystallography Open Database"}, "values": {"cohesive_energy_by_diffusion_Monte_Carlo_in_eV_per_atom": 3.92, "correction_by_diffusion_Monte_Carlo_to_the_cohesive_energy_in_eV_per_atom": -0.1}, "notes_on_the_results": {"notes": ["Cohesive energy by diffusion Monte Carlo: 3.92 ± 0.08 eV per atom, from free atoms with the same pseudopotentials, without zero-point motion.", "r²SCAN+rVV10 itself gives 4.02 eV per atom, so the correction by diffusion Monte Carlo is −0.10 ± 0.08.", "The walks were in supercells of 6 and 36 atoms at a time step of 0.025 Ha⁻¹, and in the smaller at 0.05 too. Their cohesive energies were first corrected in LDA, by +0.314 and +0.001 eV per atom for their k-points, and by −0.874 and −0.146 for their size, after Kwee, Zhang and Krakauer (2008). The extrapolation to an endless crystal then changes the larger's by +0.045, and that to no time step by +0.002. The walks' statistics alone give an error of 0.019. Spin–orbit coupling, which is left out, lowers the free atoms by about 0.10 eV per atom, by measured or calculated levels, so the cohesive energy of CaBr₂ is too high by up to about that much, here and in a functional alike."], "on_the_method": {"uncertainty_of_the_calculation": {"cohesive energy": "0.08 eV per atom"}}}, "run_times": {"this_calculation": ["Quantum ESPRESSO, LDA ground states without and with the KZK finite-size correction (6 atoms, 96 k-points, 350 Ry cutoff): 11 min on 16 vCPUs (AMD EPYC)."]}}